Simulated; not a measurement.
{"material": "amorphous Al₀.₆Dy₀.₄O₁.₅ on 4H-SiC", "family": "amorphous insulators on GaN and silicon carbide", "design": {"channel": "4H-SiC", "host": "Al", "guest": "Dy", "share": 0.4, "nitrogen": 0}, "what": "one periodic stack of amorphous Al₀.₆Dy₀.₄O₁.₅ and 4H-SiC(0001), with two interfaces", "formula": "Al24Dy16C120H24O72Si120", "method": "Quenched from the melt with the learned potential PET-MAD, and partly relaxed in r²SCAN (our DFT code) with the channel's inner planes held. The barriers use this stack's line-up, HSE06 edges for the channel, and dielectric-dependent PBE0 edges for the vibrating glass. The channel is two mirrored halves, whose backs are capped with hydrogen and face each other across a gap.", "check_against_measurements": {"summary": "Barriers for holes were compared with 18 photoemission values from three groups, mostly of simple oxides on GaN. A change of insulator within one group's values was 0.63 eV off, against 1.03 eV for predicting no change, but among the metal oxides alone it was hardly better than predicting no change. Barriers for electrons failed the same check (1.6 eV off, no better than no change), and oxynitrides, the interface's own dipole and the other properties are unchecked.", "properties": {"barrier for holes": {"bar": "missed, with an error in a change of 0.63 eV, where 0.5 was allowed and predicting no change gives 1.03", "least_change_taken_as_resolved": "0.65 eV"}}, "failed": {"barrier for electrons": "an error in a change of 1.63 eV, against a bar of 0.50 and 1.60 for predicting no change"}}, "known_limit": "Against 12 measured cases on GaN and SiC, ten of this method's conduction edges were within about 0.8 eV, as often high as low. MgO's was about 3 eV too low, and that of an oxide of Al and Ti 1.5 eV too high. So a change in the barrier for electrons between insulators was no better than predicting none. Where our DFT code holds a lanthanide's 4f shell in the core, it uses pslibrary's PAW files with an added f projector. That projector was set by agreement with VASP, so a repeat in VASP isn't wholly independent.", "caveats": ["The learned potential treated Dy as Y. DFT has Dy with its 4f shell in the core, so the edges leave out any 4f levels.", "By our own rule, a cell is partly crystallised if its cations' strongest Bragg peak is over half a perfect crystal's. Glassy ones have 0.15 to 0.4 of it, and some lie between.", "The hybrid's gaps of these glasses can miss those of real films by about 2 eV either way. Silica's is 9.9 eV against a measured 8.9 (Afanas'ev and Stesmans, 2000), and MgO's barriers on GaN are 2.3 eV for holes and 0.1 for electrons, against a measured 1.2 and 2.8 (Supardan and colleagues, 2019)."], "against_photoemission": "This very pair wasn't compared. In the check's Al₂O₃ on 4H-SiC, the insulator's conduction edge over the channel's valence edge is 0.82 eV below one group's measured value, and the barrier for holes is 0.71 eV above one group's measured value. This design may miss by another amount.", "quench_ps": 13.8, "partly_crystallised": false, "strongest_bragg_peak_of_the_cations": 0.206, "barriers_ev": {"electrons": 0.834, "holes": 2.554}, "r2scan_gap_at_one_k_point_ev": 2.441, "largest_force_left_ev_angstrom": 0.03, "structure_from_learned_potential": {"lattice_angstrom": [[9.228, 5.328, 0.0], [-9.228, 5.328, 0.0], [0.0, 0.0, 43.973]], "sites_fractional": [["Si", 0.0065, 0.5053, 0.6242], ["Si", 0.1713, 0.8361, 0.6248], ["Si", 0.9964, 0.0028, 0.6247], ["Si", 0.169, 0.3362, 0.623], ["Si", 0.3366, 0.6703, 0.6231], ["Si", 0.3343, 0.1725, 0.6244], ["Si", 0.508, 0.5025, 0.6235], ["Si", 0.6642, 0.8343, 0.622], ["Si", 0.5066, 0.0061, 0.6243], ["Si", 0.6687, 0.337, 0.6227], ["Si", 0.8381, 0.6738, 0.6243], ["Si", 0.8386, 0.1765, 0.6226], ["C", 0.1697, 0.6702, 0.609], ["C", 0.3378, 0.0053, 0.6109], ["C", 0.1661, 0.1677, 0.6098], ["C", 0.3378, 0.5027, 0.6099], ["C", 0.5006, 0.8376, 0.6087], ["C", 0.5013, 0.3341, 0.6084], ["C", 0.6708, 0.6714, 0.6086], ["C", 0.8325, 0.0041, 0.6093], ["C", 0.67, 0.1707, 0.6088], ["C", 0.8377, 0.5047, 0.6102], ["C", 0.0051, 0.8398, 0.6101], ["C", 0.005, 0.3394, 0.6086], ["Si", 0.1667, 0.667, 0.5662], ["Si", 0.3341, 0.001, 0.5668], ["Si", 0.1664, 0.1664, 0.5664], ["Si", 0.334, 0.5003, 0.5664], ["Si", 0.4998, 0.8342, 0.5658], ["Si", 0.4998, 0.333, 0.5659], ["Si", 0.6675, 0.6674, 0.566], ["Si", 0.8332, 0.0006, 0.5661], ["Si", 0.6668, 0.1669, 0.5659], ["Si", 0.8343, 0.501, 0.5665], ["Si", 0.0011, 0.8347, 0.5667], ["Si", 0.0009, 0.3346, 0.5658], ["C", 0.1667, 0.5, 0.5517], ["C", 0.3333, 0.8333, 0.5517], ["C", 0.1667, 1.0, 0.5517], ["C", 0.3333, 0.3333, 0.5517], ["C", 0.5, 0.6667, 0.5517], ["C", 0.5, 0.1667, 0.5517], ["C", 0.6667, 0.5, 0.5517], ["C", 0.8333, 0.8333, 0.5517], ["C", 0.6667, 1.0, 0.5517], ["C", 0.8333, 0.3333, 0.5517], ["C", 0.0, 0.6667, 0.5517], ["C", 0.0, 0.1667, 0.5517], ["Si", 0.1667, 0.5, 0.5087], ["Si", 0.3333, 0.8333, 0.5087], ["Si", 0.1667, 1.0, 0.5087], ["Si", 0.3333, 0.3333, 0.5087], ["Si", 0.5, 0.6667, 0.5087], ["Si", 0.5, 0.1667, 0.5087], ["Si", 0.6667, 0.5, 0.5087], ["Si", 0.8333, 0.8333, 0.5087], ["Si", 0.6667, 1.0, 0.5087], ["Si", 0.8333, 0.3333, 0.5087], ["Si", 0.0, 0.6667, 0.5087], ["Si", 0.0, 0.1667, 0.5087], ["C", 0.1667, 0.6667, 0.4943], ["C", 0.3333, 0.0, 0.4943], ["C", 0.1667, 0.1667, 0.4943], ["C", 0.3333, 0.5, 0.4943], ["C", 0.5, 0.8333, 0.4943], ["C", 0.5, 0.3333, 0.4943], ["C", 0.6667, 0.6667, 0.4943], ["C", 0.8333, 0.0, 0.4943], ["C", 0.6667, 0.1667, 0.4943], ["C", 0.8333, 0.5, 0.4943], ["C", 0.0, 0.8333, 0.4943], ["C", 0.0, 0.3333, 0.4943], ["Si", 0.1667, 0.6667, 0.4514], ["Si", 0.3333, 0.0, 0.4514], ["Si", 0.1667, 0.1667, 0.4514], ["Si", 0.3333, 0.5, 0.4514], ["Si", 0.5, 0.8333, 0.4514], ["Si", 0.5, 0.3333, 0.4514], ["Si", 0.6667, 0.6667, 0.4514], ["Si", 0.8333, 0.0, 0.4514], ["Si", 0.6667, 0.1667, 0.4514], ["Si", 0.8333, 0.5, 0.4514], ["Si", 0.0, 0.8333, 0.4514], ["Si", 0.0, 0.3333, 0.4514], ["C", 1.0, 0.5, 0.4372], ["C", 0.1667, 0.8333, 0.4372], ["C", 0.0, 0.0, 0.4372], ["C", 0.1667, 0.3333, 0.4372], ["C", 0.3333, 0.6667, 0.4372], ["C", 0.3333, 0.1667, 0.4372], ["C", 0.5, 0.5, 0.4372], ["C", 0.6667, 0.8333, 0.4372], ["C", 0.5, 1.0, 0.4372], ["C", 0.6667, 0.3333, 0.4372], ["C", 0.8333, 0.6667, 0.4372], ["C", 0.8333, 0.1667, 0.4372], ["Si", 1.0, 0.5, 0.3942], ["Si", 0.1667, 0.8333, 0.3942], ["Si", 0.0, 0.0, 0.3942], ["Si", 0.1667, 0.3333, 0.3942], ["Si", 0.3333, 0.6667, 0.3942], ["Si", 0.3333, 0.1667, 0.3942], ["Si", 0.5, 0.5, 0.3942], ["Si", 0.6667, 0.8333, 0.3942], ["Si", 0.5, 1.0, 0.3942], ["Si", 0.6667, 0.3333, 0.3942], ["Si", 0.8333, 0.6667, 0.3942], ["Si", 0.8333, 0.1667, 0.3942], ["C", 0.1667, 0.6667, 0.3798], ["C", 0.3333, 0.0, 0.3798], ["C", 0.1667, 0.1667, 0.3798], ["C", 0.3333, 0.5, 0.3798], ["C", 0.5, 0.8333, 0.3798], ["C", 0.5, 0.3333, 0.3798], ["C", 0.6667, 0.6667, 0.3798], ["C", 0.8333, 0.0, 0.3798], ["C", 0.6667, 0.1667, 0.3798], ["C", 0.8333, 0.5, 0.3798], ["C", 0.0, 0.8333, 0.3798], ["C", 0.0, 0.3333, 0.3798], ["H", 0.1667, 0.6667, 0.3555], ["H", 0.3333, 0.0, 0.3555], ["H", 0.1667, 0.1667, 0.3555], ["H", 0.3333, 0.5, 0.3555], ["H", 0.5, 0.8333, 0.3555], ["H", 0.5, 0.3333, 0.3555], ["H", 0.6667, 0.6667, 0.3555], ["H", 0.8333, 0.0, 0.3555], ["H", 0.6667, 0.1667, 0.3555], ["H", 0.8333, 0.5, 0.3555], ["H", 0.0, 0.8333, 0.3555], ["H", 0.0, 0.3333, 0.3555], ["Si", 0.9985, 0.4945, 0.9993], ["Si", 0.167, 0.8405, 0.9996], ["Si", 0.997, 0.0017, 0.0002], ["Si", 0.1646, 0.3302, 0.0007], ["Si", 0.3377, 0.6658, 0.9986], ["Si", 0.3334, 0.1719, 0.9996], ["Si", 0.5096, 0.5042, 0.0007], ["Si", 0.6683, 0.8333, 0.9996], ["Si", 0.4982, 0.9983, 0.0004], ["Si", 0.6677, 0.3369, 0.0025], ["Si", 0.8385, 0.6693, 0.0005], ["Si", 0.8262, 0.1653, 0.9998], ["C", 0.1679, 0.6677, 0.0118], ["C", 0.3343, 0.0036, 0.0138], ["C", 0.1663, 0.1668, 0.0149], ["C", 0.3366, 0.4995, 0.013], ["C", 0.4994, 0.8325, 0.0139], ["C", 0.5012, 0.3355, 0.0148], ["C", 0.6712, 0.6693, 0.0148], ["C", 0.8306, 0.002, 0.0141], ["C", 0.6632, 0.167, 0.0146], ["C", 0.8361, 0.5007, 0.0147], ["C", 0.0008, 0.8358, 0.0145], ["C", 0.9972, 0.3298, 0.0142], ["Si", 0.167, 0.667, 0.0563], ["Si", 0.3333, 0.0006, 0.0571], ["Si", 0.1665, 0.1665, 0.0574], ["Si", 0.3342, 0.5002, 0.0569], ["Si", 0.4996, 0.833, 0.057], ["Si", 0.4999, 0.3336, 0.0577], ["Si", 0.6676, 0.6673, 0.0575], ["Si", 0.8329, 0.0006, 0.0571], ["Si", 0.6661, 0.1665, 0.0577], ["Si", 0.8341, 0.5003, 0.0576], ["Si", 0.0001, 0.8338, 0.0573], ["Si", 0.9992, 0.3323, 0.0573], ["C", 0.1667, 0.5, 0.0715], ["C", 0.3333, 0.8333, 0.0715], ["C", 0.1667, 1.0, 0.0715], ["C", 0.3333, 0.3333, 0.0715], ["C", 0.5, 0.6667, 0.0715], ["C", 0.5, 0.1667, 0.0715], ["C", 0.6667, 0.5, 0.0715], ["C", 0.8333, 0.8333, 0.0715], ["C", 0.6667, 1.0, 0.0715], ["C", 0.8333, 0.3333, 0.0715], ["C", 0.0, 0.6667, 0.0715], ["C", 0.0, 0.1667, 0.0715], ["Si", 0.1667, 0.5, 0.1145], ["Si", 0.3333, 0.8333, 0.1145], ["Si", 0.1667, 1.0, 0.1145], ["Si", 0.3333, 0.3333, 0.1145], ["Si", 0.5, 0.6667, 0.1145], ["Si", 0.5, 0.1667, 0.1145], ["Si", 0.6667, 0.5, 0.1145], ["Si", 0.8333, 0.8333, 0.1145], ["Si", 0.6667, 1.0, 0.1145], ["Si", 0.8333, 0.3333, 0.1145], ["Si", 0.0, 0.6667, 0.1145], ["Si", 0.0, 0.1667, 0.1145], ["C", 0.1667, 0.6667, 0.1289], ["C", 0.3333, 0.0, 0.1289], ["C", 0.1667, 0.1667, 0.1289], ["C", 0.3333, 0.5, 0.1289], ["C", 0.5, 0.8333, 0.1289], ["C", 0.5, 0.3333, 0.1289], ["C", 0.6667, 0.6667, 0.1289], ["C", 0.8333, 0.0, 0.1289], ["C", 0.6667, 0.1667, 0.1289], ["C", 0.8333, 0.5, 0.1289], ["C", 0.0, 0.8333, 0.1289], ["C", 0.0, 0.3333, 0.1289], ["Si", 0.1667, 0.6667, 0.1718], ["Si", 0.3333, 0.0, 0.1718], ["Si", 0.1667, 0.1667, 0.1718], ["Si", 0.3333, 0.5, 0.1718], ["Si", 0.5, 0.8333, 0.1718], ["Si", 0.5, 0.3333, 0.1718], ["Si", 0.6667, 0.6667, 0.1718], ["Si", 0.8333, 0.0, 0.1718], ["Si", 0.6667, 0.1667, 0.1718], ["Si", 0.8333, 0.5, 0.1718], ["Si", 0.0, 0.8333, 0.1718], ["Si", 0.0, 0.3333, 0.1718], ["C", 1.0, 0.5, 0.186], ["C", 0.1667, 0.8333, 0.186], ["C", 0.0, 0.0, 0.186], ["C", 0.1667, 0.3333, 0.186], ["C", 0.3333, 0.6667, 0.186], ["C", 0.3333, 0.1667, 0.186], ["C", 0.5, 0.5, 0.186], ["C", 0.6667, 0.8333, 0.186], ["C", 0.5, 1.0, 0.186], ["C", 0.6667, 0.3333, 0.186], ["C", 0.8333, 0.6667, 0.186], ["C", 0.8333, 0.1667, 0.186], ["Si", 1.0, 0.5, 0.229], ["Si", 0.1667, 0.8333, 0.229], ["Si", 0.0, 0.0, 0.229], ["Si", 0.1667, 0.3333, 0.229], ["Si", 0.3333, 0.6667, 0.229], ["Si", 0.3333, 0.1667, 0.229], ["Si", 0.5, 0.5, 0.229], ["Si", 0.6667, 0.8333, 0.229], ["Si", 0.5, 1.0, 0.229], ["Si", 0.6667, 0.3333, 0.229], ["Si", 0.8333, 0.6667, 0.229], ["Si", 0.8333, 0.1667, 0.229], ["C", 0.1667, 0.6667, 0.2434], ["C", 0.3333, 0.0, 0.2434], ["C", 0.1667, 0.1667, 0.2434], ["C", 0.3333, 0.5, 0.2434], ["C", 0.5, 0.8333, 0.2434], ["C", 0.5, 0.3333, 0.2434], ["C", 0.6667, 0.6667, 0.2434], ["C", 0.8333, 0.0, 0.2434], ["C", 0.6667, 0.1667, 0.2434], ["C", 0.8333, 0.5, 0.2434], ["C", 0.0, 0.8333, 0.2434], ["C", 0.0, 0.3333, 0.2434], ["H", 0.1667, 0.6667, 0.2677], ["H", 0.3333, 0.0, 0.2677], ["H", 0.1667, 0.1667, 0.2677], ["H", 0.3333, 0.5, 0.2677], ["H", 0.5, 0.8333, 0.2677], ["H", 0.5, 0.3333, 0.2677], ["H", 0.6667, 0.6667, 0.2677], ["H", 0.8333, 0.0, 0.2677], ["H", 0.6667, 0.1667, 0.2677], ["H", 0.8333, 0.5, 0.2677], ["H", 0.0, 0.8333, 0.2677], ["H", 0.0, 0.3333, 0.2677], ["Dy", 0.8198, 0.091, 0.8043], ["Dy", 0.4812, 0.9531, 0.7824], ["O", 0.6627, 0.3253, 0.6601], ["O", 0.9709, 0.0055, 0.6618], ["Dy", 0.9845, 0.2738, 0.9289], ["O", 0.5295, 0.4953, 0.6592], ["O", 0.9672, 0.6904, 0.8078], ["O", 0.3797, 0.3806, 0.7066], ["Al", 0.4359, 0.1903, 0.8903], ["Al", 0.49, 0.8149, 0.6853], ["Dy", 0.5471, 0.851, 0.928], ["O", 0.2641, 0.745, 0.7907], ["Dy", 0.0913, 0.7583, 0.7614], ["Al", 0.5925, 0.6173, 0.8025], ["Al", 0.2618, 0.0746, 0.774], ["O", 0.9939, 0.0063, 0.9639], ["O", 0.2305, 0.2225, 0.7702], ["O", 0.6119, 0.0444, 0.8249], ["Dy", 0.3314, 0.0123, 0.6993], ["O", 0.9307, 0.1336, 0.7583], ["O", 0.1692, 0.5165, 0.7082], ["O", 0.6645, 0.8273, 0.9632], ["O", 0.6609, 0.9039, 0.7603], ["O", 0.5365, 0.5062, 0.9624], ["Al", 0.0767, 0.1075, 0.7429], ["O", 0.6674, 0.342, 0.9632], ["O", 0.2227, 0.441, 0.8163], ["O", 0.7235, 0.5169, 0.9055], ["O", 0.4093, 0.3317, 0.9023], ["O", 0.5122, 0.0079, 0.9625], ["O", 0.8627, 0.3403, 0.8997], ["O", 0.4904, 0.6984, 0.8115], ["Al", 0.8903, 0.781, 0.8271], ["O", 0.0767, 0.2446, 0.7129], ["O", 0.0562, 0.1382, 0.9062], ["O", 0.2915, 0.4914, 0.7585], ["O", 0.847, 0.2056, 0.6601], ["O", 0.0716, 0.9563, 0.7679], ["O", 0.5388, 0.2775, 0.8563], ["Al", 0.3062, 0.3893, 0.7882], ["O", 0.5275, 0.0146, 0.6627], ["Dy", 0.0454, 0.4001, 0.8488], ["Al", 0.8093, 0.9287, 0.6832], ["Al", 0.3171, 0.6349, 0.8851], ["O", 0.177, 0.0808, 0.7135], ["O", 0.0349, 0.6555, 0.8979], ["O", 0.6797, 0.1512, 0.7623], ["Dy", 0.161, 0.0396, 0.9333], ["O", 0.3348, 0.7885, 0.9032], ["O", 0.5519, 0.2165, 0.7077], ["Dy", 0.9009, 0.9922, 0.8734], ["Dy", 0.1551, 0.6713, 0.9385], ["O", 0.275, 0.0254, 0.8897], ["O", 0.0326, 0.7018, 0.7117], ["Al", 0.3432, 0.5208, 0.7191], ["O", 0.9831, 0.8396, 0.8625], ["O", 0.4628, 0.4198, 0.8097], ["O", 0.7067, 0.6424, 0.8343], ["Al", 0.217, 0.2336, 0.689], ["Dy", 0.6907, 0.1541, 0.8684], ["Al", 0.6904, 0.1917, 0.6833], ["Dy", 0.3446, 0.443, 0.9334], ["O", 0.4758, 0.6307, 0.896], ["O", 0.3432, 0.816, 0.7061], ["O", 0.184, 0.8279, 0.6617], ["O", 0.9002, 0.1746, 0.8519], ["O", 0.7101, 0.0083, 0.7024], ["O", 0.8471, 0.6891, 0.6605], ["Al", 0.6399, 0.178, 0.9461], ["O", 0.3221, 0.9782, 0.7517], ["O", 0.9326, 0.5155, 0.7633], ["O", 0.8133, 0.8163, 0.7133], ["O", 0.155, 0.3247, 0.6606], ["O", 0.6511, 0.8336, 0.6599], ["O", 0.3332, 0.1863, 0.9627], ["Al", 0.8771, 0.4871, 0.8054], ["O", 0.3894, 0.1172, 0.8033], ["O", 0.6881, 0.3823, 0.7971], ["O", 0.8773, 0.4717, 0.8486], ["Al", 0.7573, 0.0735, 0.7396], ["O", 0.0297, 0.5077, 0.6619], ["Dy", 0.5667, 0.5077, 0.8707], ["O", 0.7129, 0.9917, 0.8963], ["Al", 0.8602, 0.6758, 0.6992], ["O", 0.9461, 0.3556, 0.8034], ["O", 0.2442, 0.6486, 0.8502], ["O", 0.7986, 0.1716, 0.9617], ["Al", 0.3081, 0.6361, 0.8126], ["O", 0.6575, 0.6363, 0.7664], ["Al", 0.5231, 0.287, 0.8158], ["Dy", 0.71, 0.3648, 0.7453], ["O", 0.5651, 0.1621, 0.9101], ["O", 0.1823, 0.4739, 0.9032], ["Al", 0.551, 0.3877, 0.6872], ["O", 0.8374, 0.6528, 0.9636], ["O", 0.8673, 0.932, 0.8227], ["O", 0.3268, 0.1817, 0.6623], ["O", 0.8526, 0.2997, 0.7128], ["Al", 0.018, 0.3471, 0.685], ["Al", 0.8708, 0.5031, 0.8881], ["Al", 0.6939, 0.5104, 0.9454], ["O", 0.7055, 0.511, 0.7102], ["Al", 0.1706, 0.6766, 0.6872], ["O", 0.5054, 0.6928, 0.7142], ["Al", 0.658, 0.7561, 0.7398], ["Dy", 0.0397, 0.3877, 0.7523], ["O", 0.1685, 0.8554, 0.9621], ["Dy", 0.1734, 0.8201, 0.8654], ["O", 0.1605, 0.3294, 0.9634], ["O", 0.9975, 0.4783, 0.9621], ["O", 0.3452, 0.6831, 0.6603], ["O", 0.345, 0.6597, 0.9606]]}, "structure_after_r2scan": {"lattice_angstrom": [[9.228, 5.328, 0.0], [-9.228, 5.328, 0.0], [0.0, 0.0, 43.973]], "sites_fractional": [["Si", 0.0043, 0.5021, 0.6239], ["Si", 0.1691, 0.8329, 0.6246], ["Si", 0.9932, 0.999, 0.6246], ["Si", 0.1664, 0.3327, 0.6229], ["Si", 0.3341, 0.6673, 0.623], ["Si", 0.3314, 0.1689, 0.6241], ["Si", 0.5055, 0.4993, 0.6234], ["Si", 0.6615, 0.8305, 0.6217], ["Si", 0.5043, 0.0032, 0.6241], ["Si", 0.666, 0.3342, 0.6224], ["Si", 0.8358, 0.6702, 0.6241], ["Si", 0.8357, 0.173, 0.6224], ["C", 0.1675, 0.6673, 0.6089], ["C", 0.3355, 0.0024, 0.6108], ["C", 0.1635, 0.1647, 0.6097], ["C", 0.3355, 0.5, 0.61], ["C", 0.4984, 0.8348, 0.6087], ["C", 0.4988, 0.3313, 0.6083], ["C", 0.6687, 0.6682, 0.6086], ["C", 0.8297, 0.0011, 0.6092], ["C", 0.6677, 0.1683, 0.6086], ["C", 0.8355, 0.5018, 0.6101], ["C", 0.003, 0.8367, 0.6101], ["C", 0.0026, 0.3361, 0.6085], ["Si", 0.1665, 0.6666, 0.5662], ["Si", 0.3338, 0.0005, 0.5668], ["Si", 0.1659, 0.1658, 0.5664], ["Si", 0.3337, 0.4998, 0.5665], ["Si", 0.4994, 0.8337, 0.5659], ["Si", 0.4994, 0.3325, 0.5659], ["Si", 0.6671, 0.6668, 0.566], ["Si", 0.8327, 0.0001, 0.5661], ["Si", 0.6664, 0.1665, 0.5659], ["Si", 0.834, 0.5005, 0.5665], ["Si", 0.0008, 0.8342, 0.5667], ["Si", 0.0005, 0.334, 0.5658], ["C", 0.1667, 0.5, 0.5517], ["C", 0.3333, 0.8333, 0.5517], ["C", 0.1667, 1.0, 0.5517], ["C", 0.3333, 0.3333, 0.5517], ["C", 0.5, 0.6667, 0.5517], ["C", 0.5, 0.1667, 0.5517], ["C", 0.6667, 0.5, 0.5517], ["C", 0.8333, 0.8333, 0.5517], ["C", 0.6667, 1.0, 0.5517], ["C", 0.8333, 0.3333, 0.5517], ["C", 0.0, 0.6667, 0.5517], ["C", 0.0, 0.1667, 0.5517], ["Si", 0.1667, 0.5, 0.5087], ["Si", 0.3333, 0.8333, 0.5087], ["Si", 0.1667, 1.0, 0.5087], ["Si", 0.3333, 0.3333, 0.5087], ["Si", 0.5, 0.6667, 0.5087], ["Si", 0.5, 0.1667, 0.5087], ["Si", 0.6667, 0.5, 0.5087], ["Si", 0.8333, 0.8333, 0.5087], ["Si", 0.6667, 1.0, 0.5087], ["Si", 0.8333, 0.3333, 0.5087], ["Si", 0.0, 0.6667, 0.5087], ["Si", 0.0, 0.1667, 0.5087], ["C", 0.1667, 0.6667, 0.4943], ["C", 0.3333, 0.0, 0.4943], ["C", 0.1667, 0.1667, 0.4943], ["C", 0.3333, 0.5, 0.4943], ["C", 0.5, 0.8333, 0.4943], ["C", 0.5, 0.3333, 0.4943], ["C", 0.6667, 0.6667, 0.4943], ["C", 0.8333, 0.0, 0.4943], ["C", 0.6667, 0.1667, 0.4943], ["C", 0.8333, 0.5, 0.4943], ["C", 0.0, 0.8333, 0.4943], ["C", 0.0, 0.3333, 0.4943], ["Si", 0.1667, 0.6667, 0.4514], ["Si", 0.3333, 0.0, 0.4514], ["Si", 0.1667, 0.1667, 0.4514], ["Si", 0.3333, 0.5, 0.4514], ["Si", 0.5, 0.8333, 0.4514], ["Si", 0.5, 0.3333, 0.4514], ["Si", 0.6667, 0.6667, 0.4514], ["Si", 0.8333, 0.0, 0.4514], ["Si", 0.6667, 0.1667, 0.4514], ["Si", 0.8333, 0.5, 0.4514], ["Si", 0.0, 0.8333, 0.4514], ["Si", 0.0, 0.3333, 0.4514], ["C", 1.0, 0.5, 0.4372], ["C", 0.1667, 0.8333, 0.4372], ["C", 0.0, 0.0, 0.4372], ["C", 0.1667, 0.3333, 0.4372], ["C", 0.3333, 0.6667, 0.4372], ["C", 0.3333, 0.1667, 0.4372], ["C", 0.5, 0.5, 0.4372], ["C", 0.6667, 0.8333, 0.4372], ["C", 0.5, 1.0, 0.4372], ["C", 0.6667, 0.3333, 0.4372], ["C", 0.8333, 0.6667, 0.4372], ["C", 0.8333, 0.1667, 0.4372], ["Si", 1.0, 0.5, 0.3942], ["Si", 0.1667, 0.8333, 0.3942], ["Si", 0.0, 0.0, 0.3942], ["Si", 0.1667, 0.3333, 0.3942], ["Si", 0.3333, 0.6667, 0.3942], ["Si", 0.3333, 0.1667, 0.3942], ["Si", 0.5, 0.5, 0.3942], ["Si", 0.6667, 0.8333, 0.3942], ["Si", 0.5, 1.0, 0.3942], ["Si", 0.6667, 0.3333, 0.3942], ["Si", 0.8333, 0.6667, 0.3942], ["Si", 0.8333, 0.1667, 0.3942], ["C", 0.1667, 0.6667, 0.3798], ["C", 0.3333, 0.0, 0.3798], ["C", 0.1667, 0.1667, 0.3798], ["C", 0.3333, 0.5, 0.3798], ["C", 0.5, 0.8333, 0.3798], ["C", 0.5, 0.3333, 0.3798], ["C", 0.6667, 0.6667, 0.3798], ["C", 0.8333, 0.0, 0.3798], ["C", 0.6667, 0.1667, 0.3798], ["C", 0.8333, 0.5, 0.3798], ["C", 0.0, 0.8333, 0.3798], ["C", 0.0, 0.3333, 0.3798], ["H", 0.1667, 0.6667, 0.3555], ["H", 0.3333, 0.0, 0.3555], ["H", 0.1667, 0.1667, 0.3555], ["H", 0.3333, 0.5, 0.3555], ["H", 0.5, 0.8333, 0.3555], ["H", 0.5, 0.3333, 0.3555], ["H", 0.6667, 0.6667, 0.3555], ["H", 0.8333, 0.0, 0.3555], ["H", 0.6667, 0.1667, 0.3555], ["H", 0.8333, 0.5, 0.3555], ["H", 0.0, 0.8333, 0.3555], ["H", 0.0, 0.3333, 0.3555], ["Si", 0.9962, 0.4917, 0.9991], ["Si", 0.1655, 0.8376, 0.9992], ["Si", 0.9963, 0.0, 0.9997], ["Si", 0.1629, 0.3281, 0.0004], ["Si", 0.3365, 0.664, 0.9984], ["Si", 0.3316, 0.1694, 0.9993], ["Si", 0.5084, 0.5019, 0.0003], ["Si", 0.6673, 0.8311, 0.9991], ["Si", 0.4974, 0.9964, 0.0003], ["Si", 0.6661, 0.334, 0.0022], ["Si", 0.8366, 0.6667, 0.0], ["Si", 0.8256, 0.1633, 0.9997], ["C", 0.1663, 0.6655, 0.0117], ["C", 0.3332, 0.0014, 0.0134], ["C", 0.1652, 0.1651, 0.0148], ["C", 0.3354, 0.4975, 0.0128], ["C", 0.4989, 0.8309, 0.0138], ["C", 0.4999, 0.3332, 0.0146], ["C", 0.67, 0.6673, 0.0145], ["C", 0.8299, 1.0, 0.0139], ["C", 0.6627, 0.1653, 0.0146], ["C", 0.8343, 0.4984, 0.0146], ["C", 0.9995, 0.8338, 0.0141], ["C", 0.9962, 0.328, 0.0141], ["Si", 0.1667, 0.6666, 0.0562], ["Si", 0.333, 0.0002, 0.0569], ["Si", 0.1663, 0.1662, 0.0572], ["Si", 0.3342, 0.4997, 0.0568], ["Si", 0.4995, 0.8326, 0.0569], ["Si", 0.4996, 0.3332, 0.0575], ["Si", 0.6674, 0.667, 0.0572], ["Si", 0.8328, 0.0002, 0.0569], ["Si", 0.666, 0.1663, 0.0576], ["Si", 0.8338, 0.4998, 0.0574], ["Si", 0.9998, 0.8334, 0.057], ["Si", 0.9988, 0.3317, 0.0571], ["C", 0.1667, 0.5, 0.0715], ["C", 0.3333, 0.8333, 0.0715], ["C", 0.1667, 1.0, 0.0715], ["C", 0.3333, 0.3333, 0.0715], ["C", 0.5, 0.6667, 0.0715], ["C", 0.5, 0.1667, 0.0715], ["C", 0.6667, 0.5, 0.0715], ["C", 0.8333, 0.8333, 0.0715], ["C", 0.6667, 1.0, 0.0715], ["C", 0.8333, 0.3333, 0.0715], ["C", 0.0, 0.6667, 0.0715], ["C", 0.0, 0.1667, 0.0715], ["Si", 0.1667, 0.5, 0.1145], ["Si", 0.3333, 0.8333, 0.1145], ["Si", 0.1667, 1.0, 0.1145], ["Si", 0.3333, 0.3333, 0.1145], ["Si", 0.5, 0.6667, 0.1145], ["Si", 0.5, 0.1667, 0.1145], ["Si", 0.6667, 0.5, 0.1145], ["Si", 0.8333, 0.8333, 0.1145], ["Si", 0.6667, 1.0, 0.1145], ["Si", 0.8333, 0.3333, 0.1145], ["Si", 0.0, 0.6667, 0.1145], ["Si", 0.0, 0.1667, 0.1145], ["C", 0.1667, 0.6667, 0.1289], ["C", 0.3333, 0.0, 0.1289], ["C", 0.1667, 0.1667, 0.1289], ["C", 0.3333, 0.5, 0.1289], ["C", 0.5, 0.8333, 0.1289], ["C", 0.5, 0.3333, 0.1289], ["C", 0.6667, 0.6667, 0.1289], ["C", 0.8333, 0.0, 0.1289], ["C", 0.6667, 0.1667, 0.1289], ["C", 0.8333, 0.5, 0.1289], ["C", 0.0, 0.8333, 0.1289], ["C", 0.0, 0.3333, 0.1289], ["Si", 0.1667, 0.6667, 0.1718], ["Si", 0.3333, 0.0, 0.1718], ["Si", 0.1667, 0.1667, 0.1718], ["Si", 0.3333, 0.5, 0.1718], ["Si", 0.5, 0.8333, 0.1718], ["Si", 0.5, 0.3333, 0.1718], ["Si", 0.6667, 0.6667, 0.1718], ["Si", 0.8333, 0.0, 0.1718], ["Si", 0.6667, 0.1667, 0.1718], ["Si", 0.8333, 0.5, 0.1718], ["Si", 0.0, 0.8333, 0.1718], ["Si", 0.0, 0.3333, 0.1718], ["C", 1.0, 0.5, 0.186], ["C", 0.1667, 0.8333, 0.186], ["C", 0.0, 0.0, 0.186], ["C", 0.1667, 0.3333, 0.186], ["C", 0.3333, 0.6667, 0.186], ["C", 0.3333, 0.1667, 0.186], ["C", 0.5, 0.5, 0.186], ["C", 0.6667, 0.8333, 0.186], ["C", 0.5, 1.0, 0.186], ["C", 0.6667, 0.3333, 0.186], ["C", 0.8333, 0.6667, 0.186], ["C", 0.8333, 0.1667, 0.186], ["Si", 1.0, 0.5, 0.229], ["Si", 0.1667, 0.8333, 0.229], ["Si", 0.0, 0.0, 0.229], ["Si", 0.1667, 0.3333, 0.229], ["Si", 0.3333, 0.6667, 0.229], ["Si", 0.3333, 0.1667, 0.229], ["Si", 0.5, 0.5, 0.229], ["Si", 0.6667, 0.8333, 0.229], ["Si", 0.5, 1.0, 0.229], ["Si", 0.6667, 0.3333, 0.229], ["Si", 0.8333, 0.6667, 0.229], ["Si", 0.8333, 0.1667, 0.229], ["C", 0.1667, 0.6667, 0.2434], ["C", 0.3333, 0.0, 0.2434], ["C", 0.1667, 0.1667, 0.2434], ["C", 0.3333, 0.5, 0.2434], ["C", 0.5, 0.8333, 0.2434], ["C", 0.5, 0.3333, 0.2434], ["C", 0.6667, 0.6667, 0.2434], ["C", 0.8333, 0.0, 0.2434], ["C", 0.6667, 0.1667, 0.2434], ["C", 0.8333, 0.5, 0.2434], ["C", 0.0, 0.8333, 0.2434], ["C", 0.0, 0.3333, 0.2434], ["H", 0.1667, 0.6667, 0.2677], ["H", 0.3333, 0.0, 0.2677], ["H", 0.1667, 0.1667, 0.2677], ["H", 0.3333, 0.5, 0.2677], ["H", 0.5, 0.8333, 0.2677], ["H", 0.5, 0.3333, 0.2677], ["H", 0.6667, 0.6667, 0.2677], ["H", 0.8333, 0.0, 0.2677], ["H", 0.6667, 0.1667, 0.2677], ["H", 0.8333, 0.5, 0.2677], ["H", 0.0, 0.8333, 0.2677], ["H", 0.0, 0.3333, 0.2677], ["Dy", 0.8105, 0.0764, 0.8037], ["Dy", 0.4719, 0.9415, 0.7815], ["O", 0.6577, 0.3214, 0.6598], ["O", 0.9652, 0.9994, 0.6617], ["Dy", 0.9822, 0.2624, 0.9285], ["O", 0.5251, 0.4906, 0.6591], ["O", 0.9594, 0.6773, 0.807], ["O", 0.3731, 0.3717, 0.7062], ["Al", 0.4301, 0.1757, 0.8897], ["Al", 0.4878, 0.8088, 0.6855], ["Dy", 0.5388, 0.8446, 0.9284], ["O", 0.2571, 0.7319, 0.7905], ["Dy", 0.0861, 0.7464, 0.7609], ["Al", 0.5846, 0.6032, 0.8027], ["Al", 0.2526, 0.0619, 0.7738], ["O", 0.994, 0.0051, 0.9634], ["O", 0.2205, 0.2093, 0.7699], ["O", 0.6048, 0.0327, 0.8241], ["Dy", 0.326, 0.0047, 0.6988], ["O", 0.9205, 0.119, 0.7575], ["O", 0.1642, 0.5082, 0.7081], ["O", 0.6624, 0.8236, 0.9628], ["O", 0.6508, 0.8904, 0.7603], ["O", 0.5347, 0.5019, 0.962], ["Al", 0.0676, 0.0941, 0.7424], ["O", 0.6647, 0.3365, 0.9629], ["O", 0.2131, 0.427, 0.8155], ["O", 0.7171, 0.5052, 0.9052], ["O", 0.3997, 0.315, 0.9016], ["O", 0.5113, 0.0046, 0.9624], ["O", 0.8571, 0.3272, 0.8992], ["O", 0.4821, 0.6821, 0.8121], ["Al", 0.8827, 0.7665, 0.8268], ["O", 0.0689, 0.2353, 0.7125], ["O", 0.0523, 0.1275, 0.9051], ["O", 0.2845, 0.4792, 0.7581], ["O", 0.842, 0.2013, 0.66], ["O", 0.0635, 0.943, 0.767], ["O", 0.5335, 0.264, 0.856], ["Al", 0.2987, 0.3767, 0.7878], ["O", 0.5254, 0.0117, 0.6625], ["Dy", 0.0369, 0.3856, 0.8479], ["Al", 0.8037, 0.918, 0.683], ["Al", 0.311, 0.6213, 0.8851], ["O", 0.1689, 0.071, 0.7128], ["O", 0.0274, 0.6422, 0.8979], ["O", 0.6691, 0.1381, 0.7613], ["Dy", 0.1596, 0.0319, 0.9329], ["O", 0.3277, 0.7754, 0.9027], ["O", 0.5456, 0.2097, 0.7071], ["Dy", 0.892, 0.9776, 0.8731], ["Dy", 0.1505, 0.6626, 0.9383], ["O", 0.2697, 0.0106, 0.8891], ["O", 0.0281, 0.6938, 0.7113], ["Al", 0.337, 0.5114, 0.7189], ["O", 0.9758, 0.8254, 0.8622], ["O", 0.4542, 0.4052, 0.8097], ["O", 0.6999, 0.6275, 0.8341], ["Al", 0.21, 0.2248, 0.6886], ["Dy", 0.6843, 0.14, 0.8679], ["Al", 0.6844, 0.1885, 0.6825], ["Dy", 0.3415, 0.4309, 0.9331], ["O", 0.4689, 0.6152, 0.896], ["O", 0.3407, 0.8095, 0.7063], ["O", 0.1823, 0.8234, 0.6616], ["O", 0.891, 0.1589, 0.8513], ["O", 0.7011, 0.9934, 0.7022], ["O", 0.8438, 0.6837, 0.6604], ["Al", 0.6395, 0.1735, 0.9457], ["O", 0.3145, 0.9679, 0.7513], ["O", 0.9265, 0.5029, 0.7628], ["O", 0.8066, 0.8055, 0.7134], ["O", 0.1497, 0.318, 0.6605], ["O", 0.6462, 0.8258, 0.6596], ["O", 0.329, 0.183, 0.9622], ["Al", 0.8698, 0.4742, 0.8047], ["O", 0.3815, 0.1043, 0.8028], ["O", 0.6804, 0.3692, 0.7966], ["O", 0.8723, 0.4601, 0.8482], ["Al", 0.7465, 0.0588, 0.7393], ["O", 0.0275, 0.5029, 0.6616], ["Dy", 0.5586, 0.4932, 0.8705], ["O", 0.7039, 0.9769, 0.8956], ["Al", 0.8553, 0.6672, 0.6989], ["O", 0.9357, 0.3397, 0.803], ["O", 0.2361, 0.6329, 0.8503], ["O", 0.7973, 0.1677, 0.9615], ["Al", 0.3007, 0.6231, 0.8126], ["O", 0.6476, 0.623, 0.7663], ["Al", 0.5161, 0.2734, 0.8155], ["Dy", 0.7041, 0.3546, 0.7447], ["O", 0.5606, 0.1501, 0.9098], ["O", 0.1773, 0.4637, 0.9042], ["Al", 0.5447, 0.3814, 0.6868], ["O", 0.8349, 0.6489, 0.9631], ["O", 0.8602, 0.9182, 0.8224], ["O", 0.3221, 0.1759, 0.662], ["O", 0.8454, 0.2919, 0.7124], ["Al", 0.0119, 0.3403, 0.6845], ["Al", 0.8644, 0.4899, 0.8878], ["Al", 0.692, 0.5049, 0.9452], ["O", 0.7002, 0.5028, 0.7099], ["Al", 0.1691, 0.6702, 0.6866], ["O", 0.4993, 0.6823, 0.7138], ["Al", 0.6501, 0.7435, 0.7397], ["Dy", 0.0322, 0.3739, 0.7518], ["O", 0.1664, 0.8497, 0.9616], ["Dy", 0.1653, 0.8043, 0.8653], ["O", 0.1565, 0.3257, 0.9631], ["O", 0.9927, 0.473, 0.9621], ["O", 0.3404, 0.6794, 0.6603], ["O", 0.3431, 0.658, 0.9605]]}, "definitions": "The barrier for holes is the channel's valence edge less the insulator's, and that for electrons is the insulator's conduction edge less the channel's. By our own rule, the glass's valence edge passes over one filled level for every 20 anions, which in oxides usually puts it 0.2 to 0.7 eV under the highest, and with nitrogen can put it further. Its conduction edge passes over up to as many empty levels that are spread over fewer than ten atoms.", "run_times": ["r²SCAN and HSE06 on the channel's crystal in our DFT code (8 atoms): 8 s on 16 vCPUs (Intel Xeon).", "melt, quench and vibrations of the glass with PET-MAD, 6 runs (110 atoms): 1,160 to 1,350 s each on 4 vCPUs (Intel Xeon).", "r²SCAN relaxation of the glass in our DFT code, 6 runs (110 atoms): 170 to 516 s each on 16 vCPUs (Intel Xeon).", "levels of the glass in our DFT code, once with HSE06 and twice with dielectric-dependent PBE0, 6 runs (110 atoms): 285 to 752 s each on 16 vCPUs (Intel Xeon).", "melt and quench of the insulator on the channel with PET-MAD, 10 runs (280 atoms): 725 to 2,323 s each on 16 vCPUs (AMD EPYC, Intel Xeon).", "r²SCAN relaxation of the stack in our DFT code, 10 runs (376 atoms): 175 to 543 s each on 16 vCPUs (Intel Xeon)."]}